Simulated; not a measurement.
{"formula": "HgGaAlSe4", "space_group": "I-4", "property": "refractive index and optical absorption", "method": {"name": "r²SCAN+rVV10 by independent particles, moved to HSE06's gap, without excitons, local fields, phonons or spin–orbit coupling", "program": "dft", "known_error": "In our tests on 54 crystals with direct gaps over 1.2 eV, it missed the refractive index measured below the gap by 3% on average, while Abbe numbers were about a quarter too high, and absorption near the edge was often only half the measured."}, "notes": ["If p, d or f levels of Hg form a band edge, spin–orbit coupling mixes them, which can shrink the spread between polarisations.", "The onsets share the error of HSE06's gap. In our tests on 150 semiconductors to which it gave 1 to 4 eV, HSE06 missed the measured gap by 0.3 eV on average, and was up to about 1 eV too narrow in ionic ones.", "The remaining notes are on the crystal's structure and ground state.", "The gap in r²SCAN+rVV10 is typically 20 to 30% too narrow, by our tests.", "With spin–orbit coupling a gap in r²SCAN+rVV10 is usually too narrow, so it needn't be nearer the real one than the gap without."], "caution": "Some of these results are doubtful; see the notes after them.", "values": {"refractive_index_at_long_wavelengths": 2.61, "electronic_permittivity": 6.84, "refractive_index_at_589_nm": 2.88, "refractive_index_at_589_nm_by_polarisation": {"across c": 2.91, "along c": 2.82}, "birefringence_at_long_wavelengths": 0.06, "birefringence_at_589_nm": 0.09, "abbe_number": null, "onset_of_direct_absorption_at_1_per_μm_eV": 2.34, "onset_above_band_gap_eV": 0.04, "onset_of_direct_absorption_at_10_per_μm_eV": 3.17, "direct_absorption_at_589_nm_per_μm": 0, "efficiency_of_an_ideal_solar_cell_0.5_μm_thick_by_direct_absorption_percent": 15.3}, "structure": {"cell": {"a": 5.752, "c": 10.81}, "sites": [["Hg", "2a", 0, 0, 0], ["Ga", "2c", 0, 0.5, 0.25], ["Al", "2b", 0, 0, 0.5], ["Se", "8g", 0.2229, 0.2371, 0.6386]], "relaxed_in": "r²SCAN+rVV10", "starting_structure": "a calculated one from the Open Quantum Materials Database"}, "ground_state": {"method": "r²SCAN+rVV10", "program": "dft", "energy_above_hull_meV_per_atom": 3, "magnetic_order": "none"}, "notes_on_the_results": {"notes": ["Every transition is moved up by 0.49 eV, which makes the least direct gap 2.30 eV, as in HSE06. That is also its band gap.", "The transition across r²SCAN+rVV10's least direct gap, at Γ, is allowed: its Kane energy 2|p|²/m is 6.62 eV, as a mean over polarisations (9.9 across c and 0.00 along c). That is summed over the 2 transitions within about 0.03 eV of the lowest. Another strong transition lies only 0.09 eV higher, and isn't counted.", "Some polarisation reaches 1 per μm at 2.32 eV, and at 2.40 eV all of them do, a spread of 0.09 eV. By axis, it is first reached at 2.32 eV across c and 2.40 eV along c.", "Up to 9 eV, the mean ε₂, smoothed by 0.1 eV, has peaks of 9.0 at 3.8 eV and 10 at 6.2 eV.", "The mean index rises by 0.2550 from 656 to 486 nm, for an Abbe number of 7.4, which doesn't count, since the crystal absorbs at or near those wavelengths.", "Sunlight (AM1.5G) offers 9.0 mA/cm² above the band gap of 2.30 eV, of which a film 500 nm thick on a mirror, with no reflection at its front, absorbs 8.3. With only the radiative loss of a perfect absorber with that gap, a film's efficiency would be 15.3%.", "Spin–orbit coupling, which is left out, narrows the least direct gap by 0.14 eV, and may move the onsets by as much."]}, "run_times": {"this_property": ["HSE06 single point with band energies (7 atoms, 4×4×4 k-mesh, bands at 1 k-point): 15 s on 16 vCPUs (AMD EPYC).", "r²SCAN+rVV10 single point with independent-particle optics (7 atoms, 5×5×5 k-mesh, 83 bands, k·p interpolation between the k-points): 24 s on 4 vCPUs (AMD EPYC).", "r²SCAN+rVV10 single point with independent-particle optics (7 atoms, 5×5×5 k-mesh, 1 k-point for the optics, 13 empty bands): 21 s on 4 vCPUs (AMD EPYC).", "Together these used 7.0 vCPU-minutes."]}}